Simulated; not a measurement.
{"formula": "InPaBr6", "space_group": "C2/m", "property": "spin–orbit splittings at the band edges", "method": {"name": "r²SCAN with spin–orbit coupling", "program": "dft", "known_error": "In our tests on 11 semiconductors with no atom heavier than tellurium, r²SCAN's split-off energies were typically 5% under the measured ones (in Carrier and Wei, arXiv:cond-mat/0403409), while its gaps are usually too narrow, and its spin splittings have had only one test against measurement (Sakano et al., arXiv:1205.3005)."}, "notes": ["The bands, and so the gap, were made self-consistent with spin–orbit coupling, with no atom moved.", "The crystal has an inversion, which with time reversal keeps every level twofold, so no band's spins are split.", "Coordinates of k are in the reciprocal axes of the conventional cell.", "The remaining notes are on the crystal's structure and ground state.", "Few compounds of Pa have been made, so a missing competing phase is likelier than usual.", "Where empty 5f levels set the gap, that in r²SCAN+rVV10 can be far narrower than a hybrid functional's, and we haven't tested it against measurement.", "With spin–orbit coupling a gap in r²SCAN+rVV10 is usually too narrow, so it needn't be nearer the real one than the gap without."], "structure": {"cell": {"a": 7.71, "b": 11.207, "c": 7.012, "beta": 104.66}, "sites": [["In", "2a", 0, 0, 0], ["Pa", "2d", 0, 0.5, 0.5], ["Br", "4i", 0.2302, 0, 0.6812], ["Br", "8j", 0.1766, 0.331, 0.7532]], "relaxed_in": "r²SCAN+rVV10", "starting_structure": "a calculated one from the Alexandria database"}, "values": {"r²SCAN_gap_without_the_coupling_eV": 1.44, "r²SCAN_gap_with_the_coupling_eV": 1.29, "valence_top_at": "near k = (0, 0.83, 0.5)", "conduction_bottom_at": "Γ", "valence_spin_splitting_meV": 0, "valence_spin_splitting_coefficient_α_eV_Å": 0, "conduction_spin_splitting_meV": 0, "conduction_spin_splitting_coefficient_α_eV_Å": 0}, "ground_state": {"method": "r²SCAN+rVV10", "program": "dft", "energy_above_hull_meV_per_atom": 32, "magnetic_order": "none"}, "notes_on_the_results": {"notes": ["Without the coupling, the conduction edge at the zone-boundary point k = (0.5, 0.5, −0.5) has three levels within 273 meV. With it, the second pair of levels there lies 298 meV higher than the first, and the third 379 meV higher. The closest fit to one threefold level has a split-off energy of 218 meV. That doesn't count as a value, since they may be unrelated f levels of Pa.", "Without the coupling, the valence edge isn't a threefold level that lies clear of the other bands, so it gets no split-off energy."]}, "run_times": {"this_property": ["r²SCAN single point, 2 runs (8 atoms): 17 s (36 k-points) and 19 s (144 k-points) on 4 vCPUs (Intel Xeon).", "r²SCAN single point with band energies, 2 runs (8 atoms, 36 k-points): 22 s (bands at 80 k-points) and 26 s (bands at 30 k-points) on 4 vCPUs (Intel Xeon).", "r²SCAN+SOC single point with band energies (8 atoms, 36 k-points, with a search for the band edges over many further k-points): 6 s on 16 vCPUs (AMD EPYC).", "Together these used 7.2 vCPU-minutes."]}}